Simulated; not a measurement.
{"formula": "Li2InSn", "space_group": "Pmmn", "property": "relaxed structure and formation energy", "method": {"name": "r²SCAN", "program": "dft", "known_error": "On alloys and other crystals with few anions or none in our tests, it missed measured formation enthalpies by 0.05 eV per atom and volumes by 1.5% on average. Its competing phases and elements may have used any of our builds. Put on one zero, their energies agreed within 0.13 meV per atom in nine of ten, but about one magnetic run in fifty ended in another state."}, "notes": ["A learned potential took the relaxation's first steps, and DFT finished it. No distortion of lower symmetry was looked for, except any that an order of spins or orbitals brings, so the crystal may be unstable against one.", "The values with spin–orbit coupling rest on a further run, with no atom moved. All the others leave it out.", "The hull is built from a list of measured and predicted phases of these elements, in the same method. Most of those were relaxed by a learned potential and then loosely by DFT, which in a few left the potential's cell as it was.", "The states at the Fermi level are averaged over about 0.1 eV.", "The formation energy is relative to bcc Li, tetragonal In and grey Sn.", "r²SCAN puts grey tin, the reference for Sn, about 0.1 eV per atom too far below white tin, the metal (against the real difference in Mehl et al., arXiv:2010.07168). So a metal's formation energy can be about 0.1 eV too high for each Sn atom, as our fit to measured intermetallics also finds, with a wide scatter. That changes its energy above the hull only where elemental Sn is a competing phase."], "values": {"formation_energy_eV_per_atom": -0.356, "energy_above_hull_meV_per_atom": 9, "cohesive_energy_eV_per_atom": 2.56, "band_gap_eV": 0.0, "states_at_fermi_level_per_eV_per_atom": 0.22, "unenhanced_sommerfeld_coefficient_mJ_per_K2_per_mol_of_atoms": 0.51, "density_g_per_cm3": 5.15, "volume_Å3_per_atom": 19.96, "magnetic_order": "none", "formation_energy_with_spin_orbit_eV_per_atom": -0.358, "band_gap_with_spin_orbit_eV": 0.0, "states_at_fermi_level_with_spin_orbit_per_eV_per_atom": 0.22, "dimensions_of_bonding": 3, "is_polar": false, "nearest_neighbours_Å": {"Li–Sn": 2.95, "Li–In": 2.99}, "neighbours": {"Li": "4 Sn (1 at 2.95, 2 at 2.97 and 1 at 3.10 Å), 4 In (2 at 2.99, 1 at 3.00 and 1 at 3.04 Å) and 4 Li (2 at 3.00, 1 at 3.27 and 1 at 3.29 Å)", "In": "8 Li (4 at 2.99, 2 at 3.00 and 2 at 3.04 Å) and 4 Sn (2 at 3.07 and 2 at 3.28 Å) [anticuboctahedron]", "Sn": "8 Li (2 at 2.95, 4 at 2.97 and 2 at 3.10 Å) and 4 In (2 at 3.07 and 2 at 3.28 Å) [anticuboctahedron]"}, "lowest_mixture_of_other_formulas": [{"formula": "LiInSn", "space_group": "F-43m", "share_of_atoms": 0.404, "formation_energy_eV_per_atom": -0.302, "structure_is_from": "the Materials Project"}, {"formula": "Li7Sn3", "space_group": "P2_1/m", "share_of_atoms": 0.385, "formation_energy_eV_per_atom": -0.431, "structure_is_from": "the Materials Project"}, {"formula": "Li5In6", "space_group": "P-1", "share_of_atoms": 0.211, "formation_energy_eV_per_atom": -0.364, "structure_is_from": "our own calculations"}], "energy_above_that_mixture_meV_per_atom": 9}, "structure": {"origin_choice": 2, "cell": {"a": 4.787, "b": 6.561, "c": 5.084}, "sites": [["Li", "4e", 0.25, 0.0009, 0.1777], ["In", "2a", 0.25, 0.25, 0.6825], ["Sn", "2b", 0.25, 0.75, 0.6953]], "relaxed_in": "r²SCAN", "before_relaxation": {"source": "a calculated one from the Open Quantum Materials Database", "space_group": "Pmmn", "origin_choice": 2, "cell": {"a": 4.818, "b": 6.545, "c": 5.013}, "sites": [["Li", "4e", 0.25, 0.0002, 0.1869], ["In", "2a", 0.25, 0.25, 0.6948], ["Sn", "2b", 0.25, 0.75, 0.7025]]}}, "notes_on_the_results": {"notes": ["Another structure of this formula, one from the Materials Project in space group Fm-3m, lies 16 meV per atom above the crystal.", "No moments survive from a start with parallel spins."]}, "run_times": {"relaxation_and_ground_state": ["The learned potential PET-MAD, first guess at the structure, which DFT may not use (8 atoms): 11 s on 4 vCPUs (AMD EPYC).", "r²SCAN single point, 4 runs (8 atoms): from 4 s (200 k-points, light settings) to 8 s (560 k-points) on 4 vCPUs (AMD EPYC), summing to 23 s.", "r²SCAN relaxation, 2 runs (8 atoms): 6 s (240 k-points, 6 steps) and 15 s (560 k-points, 5 steps) on 16 vCPUs.", "r²SCAN single point with band energies (8 atoms, 280 k-points, bands at 250 k-points): 4 s on 16 vCPUs (AMD EPYC).", "r²SCAN single point with density of states (8 atoms, 108 k-points, 864-point k-mesh for the density of states): 7 s on 4 vCPUs (AMD EPYC).", "r²SCAN+SOC single point with density of states (8 atoms, 108 k-points, 864-point k-mesh for the density of states): 8 s on 16 vCPUs (AMD EPYC).", "Together these used 12 vCPU-minutes."]}}